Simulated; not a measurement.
{"formula": "ScPd8In2", "space_group": "C2/m", "property": "relaxed structure and formation energy", "method": {"name": "r²SCAN", "program": "dft", "known_error": "On alloys and other crystals with few anions or none in our tests, it missed measured formation enthalpies by 0.05 eV per atom and volumes by 1.5% on average. Its competing phases and elements may have used any of our builds. Put on one zero, their energies agreed within 0.13 meV per atom in nine of ten, but about one magnetic run in fifty ended in another state."}, "notes": ["A learned potential took the relaxation's first steps, and DFT finished it. No distortion of lower symmetry was looked for, except any that an order of spins or orbitals brings, so the crystal may be unstable against one.", "The hull is built from a list of measured and predicted phases of these elements, in the same method. Most of those were relaxed by a learned potential and then loosely by DFT, which in a few left the potential's cell as it was.", "In our tests the cohesive energies of 22 transition metals missed by 0.4 eV per atom on average, and a compound carries its elements' errors in proportion.", "The states at the Fermi level are averaged over about 0.1 eV.", "A label such as Pd1 counts that element's sites, in the structure's order.", "The formation energy is relative to hcp Sc (ferromagnetic in r²SCAN, unlike the real metal; the moments lower that metal by about 40 meV per Sc atom), fcc Pd (ferromagnetic in r²SCAN, unlike the real metal; the moments lower that metal by about 10 meV per Pd atom) and tetragonal In.", "Our list of phases has no other structure of this formula, so none was compared."], "structure": {"cell": {"a": 14.195, "b": 4.112, "c": 6.376, "beta": 107.66}, "sites": [["Sc", "2a", 0, 0, 0], ["Pd", "4i", 0.0935, 0, 0.4541], ["Pd", "4i", 0.1769, 0, 0.9129], ["Pd", "4i", 0.3612, 0, 0.8148], ["Pd", "4i", 0.4606, 0, 0.2746], ["In", "4i", 0.2796, 0, 0.344]], "relaxed_in": "r²SCAN", "before_relaxation": {"source": "a calculated one from the Alexandria database", "space_group": "C2/m", "cell": {"a": 14.355, "b": 4.143, "c": 6.44, "beta": 107.63}, "sites": [["Sc", "2a", 0, 0, 0], ["Pd", "4i", 0.0934, 0, 0.4543], ["Pd", "4i", 0.1769, 0, 0.913], ["Pd", "4i", 0.3614, 0, 0.8147], ["Pd", "4i", 0.4608, 0, 0.2743], ["In", "4i", 0.2796, 0, 0.3438]]}}, "values": {"formation_energy_eV_per_atom": -0.591, "energy_above_hull_meV_per_atom": 61, "cohesive_energy_eV_per_atom": 4.38, "band_gap_eV": 0.0, "states_at_fermi_level_per_eV_per_atom": 0.43, "unenhanced_sommerfeld_coefficient_mJ_per_K2_per_mol_of_atoms": 1.01, "density_g_per_cm3": 10.55, "volume_Å3_per_atom": 16.12, "magnetic_order": "none", "dimensions_of_bonding": 3, "is_polar": false, "nearest_neighbours_Å": {"Pd–In": 2.69, "Sc–Pd": 2.73, "Pd–Pd": 2.75}, "neighbours": {"Sc": "12 Pd at 2.73 to 2.86 Å [cuboctahedron]", "Pd1": "3 In (2 at 2.78 and 1 at 2.93 Å), 8 Pd at 2.79 to 2.94 Å and 1 Sc at 2.80 Å [cuboctahedron]", "Pd2": "3 In (1 at 2.69 and 2 at 2.81 Å), 1 Sc at 2.73 Å and 8 Pd at 2.80 to 2.89 Å [cuboctahedron]", "Pd3": "7 Pd at 2.76 to 2.87 Å, 3 In (2 at 2.83 and 1 at 2.87 Å) and 2 Sc at 2.84 Å [cuboctahedron]", "Pd4": "1 In at 2.74 Å, 9 Pd at 2.75 to 2.94 Å and 2 Sc at 2.86 Å [cuboctahedron]", "In": "10 Pd at 2.69 to 2.93 Å and 2 In at 3.15 Å [cuboctahedron]"}, "shortest_distances_of_other_pairs_Å": {"Sc–In": 3.91}, "lowest_mixture_of_other_formulas": [{"formula": "Pd3In", "space_group": "I4/mmm", "share_of_atoms": 0.364, "formation_energy_eV_per_atom": -0.503, "structure_is_from": "the Materials Project"}, {"formula": "ScPd3", "space_group": "Pm-3m", "share_of_atoms": 0.364, "formation_energy_eV_per_atom": -0.867, "structure_is_from": "the Materials Project"}, {"formula": "Pd2In", "space_group": "Pnma", "share_of_atoms": 0.273, "formation_energy_eV_per_atom": -0.566, "structure_is_from": "the Materials Project"}], "energy_above_that_mixture_meV_per_atom": 61}, "notes_on_the_results": {"notes": ["No lower state came from starting with parallel spins."]}, "run_times": {"relaxation_and_ground_state": ["The learned potential PET-MAD, first guess at the structure, which DFT may not use (11 atoms): 17 s on 4 vCPUs (AMD EPYC).", "r²SCAN single point, 2 runs (11 atoms): 12 s (200 k-points, light settings) and 34 s (72 k-points, spin-polarised) on 4 vCPUs.", "r²SCAN single point, 3 runs (11 atoms): from 15 s (200 k-points, spin-polarised, light settings) to 29 s (540 k-points) on 16 vCPUs (Intel Xeon), summing to 66 s.", "r²SCAN relaxation (11 atoms, 243 k-points, 5 steps): 25 s on 16 vCPUs (Intel Xeon).", "r²SCAN single point with band energies (11 atoms, 270 k-points, bands at 348 k-points): 22 s on 16 vCPUs (Intel Xeon).", "Together these used 34 vCPU-minutes."]}}